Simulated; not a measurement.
{"subject": "Diffusion of one V adatom on Ru(0001), with a full layer of H in fcc hollows", "series": ["Adatoms on Ru(0001), with a full layer of H in fcc hollows, in which the adatom changes"], "substrate": "The cell has Ru₆₄H₁₆ and one adatom, in 10.79 × 10.79 Å at 120°, and is 22.9 Å high. The slab was cut from the bulk crystal, with 4 atomic layers. The lowest 2 are held at the bulk's places. Its lattice constants are r²SCAN+rVV10's. The clean slab was relaxed in each semilocal method, also from one random shake, which found nothing lower by over 0.02 eV.", "method": {"r²SCAN+rVV10": "Plane-wave PAW in the DFT code, with a cutoff of 510 eV (the middle of a smooth one), 3 × 3 k-points centred on Γ, Gaussian smearing of 0.15 eV extrapolated to zero, and a dipole correction. Spin is collinear, with a free moment. Each site and saddle is converged to 0.03 eV/Å on DFT's own forces, and each saddle's DFT curvature along its path is negative or nearly zero, unless a doubt says otherwise. Forces had an SCF tolerance of 1e-6 eV an atom, which is looser than the default. Each energy had the default, and the program's search for lower electronic states.", "rev-vdW-DF2": "Converged in the same way in the same cell, with a cutoff of 510 eV. Its points began at r²SCAN+rVV10's, and it had no search of its own for other sites or paths.", "RPBE": "Converged in the same way in the same cell, with a cutoff of 510 eV. Its points began at r²SCAN+rVV10's, and it had no search of its own for other sites or paths.", "search": "The learned potential PET-OMat-S v1.0.0, corrected to this case's 25 r²SCAN+rVV10 points, proposed the structures. From 6 unlike places it found 4 sites and traced 7 paths between sites. Exchange with the surface's atoms isn't covered. Every energy here is DFT's, but which sites a saddle joins, and the stability of each point in other directions, rest on that corrected potential. Two uncorrected potentials also relaxed starts on and between the surface's caps. DFT tried 1 proposal of theirs, which gave no site under the lowest until then.", "left_out": "The energies have no zero-point or thermal part, and no spin–orbit coupling. The cell is neutral, and the surface has no defects but those named."}, "known_errors": ["Against 87 measured barriers on flat faces, mostly of metals, r²SCAN+rVV10's median error is 26% (0.08 eV), more often too high than too low, which misses our mark of 20%. Between cases that share an adatom or a substrate and differ by over 0.1 eV, it has the right order in 169 of 186 pairs, with a mean error of 47% of the mean difference. The measurements have errors too, and those of different laboratories sometimes differ severalfold. Only 9 of them aren't on metals (Ge(001), Si(001), TiO2(110), graphene), and there the median error is 31% (0.09 eV), or 26% in PBEsol.", "Against 26 measured adsorption energies of metal atoms, nearly all on metals, r²SCAN+rVV10's median error is 26% (0.53 eV; always guessing the measured median gives 15%), and it binds too strongly in 21. That misses our mark of 10%.", "A harder search from other starts, begun on another potential, was made for 19 random cases of this sort (4 slower ones, on the less symmetric faces above all, had not ended, and may do worse). It changed 1 of 18 barriers by over 0.03 eV (+0.12 eV), and 3 more had a value in only one of the searches. Rearranged structures are only met by chance, and it met one over 0.1 eV below the usual search's lowest in 4 of those cases. In one its lowest site was 0.1 eV (3%) lower.", "Thicker or wider slabs of this sort weren't tried with an adatom."], "meanings": "An adsorption energy is from the clean slab and the free atom, and is negative where the atom binds. A barrier for hopping is the highest saddle on the lowest route that was found from the adatom's lowest site to a copy of it, less that site's energy. A structure counts as rearranged, and not as a site, if an atom of the slab has left its place, or if the adatom lies over 2 Å below where it would touch the slab from above (by covalent radii). Hydrogen isn't counted in that height, and at a site the hydrogens may have turned, and one may have left its atom, by up to 4.2 Å.", "energies_eV": {"barrier for hopping, in the easiest direction": {"r²SCAN+rVV10": 0.674, "rev-vdW-DF2": 0.784, "RPBE": 0.711}, "adsorption energy": {"r²SCAN+rVV10": -3.849, "rev-vdW-DF2": -4.491, "RPBE": -3.684}, "adsorption energy in the rearranged structure": {"r²SCAN+rVV10": -3.87}}, "agreement_between_methods": ["The barrier for hopping spans 0.110 eV among these 3 methods, or 15% of their mean size.", "The adsorption energy spans 0.807 eV among these 3 methods, or 20% of their mean size.", "They agree on the sign of each energy that more than one of them gives."], "rates_per_second": {"about": "At 25, 100, 250 and 400 °C, for crossing one copy of that saddle from the site that its barrier counts from, by transition-state theory with no tunnelling or recrossing. Every method takes r²SCAN+rVV10's prefactors, which treat the adatom alone, on a held slab, as a quantum harmonic oscillator. The prefactors haven't been checked against measurements, and an error of 0.1 eV in a barrier changes a rate 49-fold at 25 °C and 5.6-fold at 400 °C.", "hopping, in the easiest direction": {"prefactor": "7.8e12, 7.6e12, 7.4e12, 7.4e12 (from vibrations of 5.0, 5.1 and 9.1 THz at the site, and 5.3 and 6.1 THz across the saddle)", "r²SCAN+rVV10": "3.2e1, 6.0e3, 2.4e6, 6.6e7", "rev-vdW-DF2": "4.4e-1, 2.0e2, 2.1e5, 9.9e6", "RPBE": "7.5e0, 1.9e3, 1.1e6, 3.5e7", "fastest_over_slowest": "72, 31, 11, 6.7"}}, "routes_in_r²SCAN+rVV10": {"barrier for hopping, in the easiest direction": "Routes of this height span the whole plane. On the corrected potential one of them has 3 moves, of 1.8, 0.6 and 0.6 Å, and advances by (1.4, 2.3) Å."}, "sites_and_saddles_in_r²SCAN+rVV10": {"lowest site": {"nearest_neighbours_A": "1 H at 1.94, 2 H at 2.05, 2 Ru at 2.18, 1 Ru at 2.57", "height_over_the_clean_slab's_outermost_atom_A": 0.57, "most_displaced_atom_of_the_slab": "H, by 1.17 Å, with its neighbours 1 Ru at 1.71, 1 V at 1.94 Å", "adatom's_Bader_charge_e": 1.09, "adatom's_Hirshfeld_moment_muB": 0.0, "change_in_the_work_function_eV": -0.74, "atoms_around_the_adatom_A": "V 0.00 0.00 0.00; H -1.68 0.97 0.14; H 1.98 0.36 -0.39; H 0.69 -1.89 -0.39; Ru -0.97 -1.11 -1.60; Ru 0.48 1.40 -1.60; Ru 1.82 -1.05 -1.48; Ru -2.20 1.27 -1.46; H -2.27 -1.85 -0.52; H 0.47 2.89 -0.52; H -3.59 0.53 -0.56; H -2.26 2.85 -0.56; H 3.18 -1.83 -0.53; Ru 0.47 -0.27 -3.73; Ru 0.47 -3.41 -1.61; Ru 3.18 1.30 -1.61; Ru -3.61 -1.06 -1.60; Ru -0.89 3.66 -1.60"}, "saddle of the hop": {"energy_over_the_lowest_site_eV": 0.674, "nearest_neighbours_A": "1 H at 1.82, 1 Ru at 2.14", "height_over_the_clean_slab's_outermost_atom_A": 0.9, "most_displaced_atom_of_the_slab": "H, by 0.97 Å, with its neighbours 1 V at 1.82, 2 Ru at 1.85 Å", "adatom's_Bader_charge_e": 1.03, "adatom's_Hirshfeld_moment_muB": 2.37, "cell's_moment_muB": 0.37, "change_in_the_work_function_eV": -1.02, "adatom's_rough_share_of_the_motion_along_the_path": 0.85, "atoms_around_the_adatom_A": "V 0.00 0.00 0.00; H 0.00 1.72 -0.59; Ru 0.00 -0.79 -1.99; H 1.42 -1.56 -0.82; H -1.42 -1.57 -0.82; Ru 1.34 1.62 -1.85; Ru -1.34 1.62 -1.85; H 2.66 0.83 -0.85; H -2.66 0.83 -0.85; Ru 2.69 -0.74 -1.89; Ru -2.70 -0.74 -1.89; H 1.42 3.17 -0.89; H -1.42 3.17 -0.89; Ru 1.35 -3.09 -1.92; Ru -1.35 -3.09 -1.92; H 0.00 -3.86 -0.88"}, "other site 1": {"energy_over_the_lowest_site_eV": 0.425, "nearest_neighbours_A": "3 H at 1.90, 3 Ru at 2.47", "height_over_the_clean_slab's_outermost_atom_A": 0.92, "most_displaced_atom_of_the_slab": "H, by 0.15 Å", "adatom's_Bader_charge_e": 1.02, "adatom's_Hirshfeld_moment_muB": -2.24, "cell's_moment_muB": 0.5, "change_in_the_work_function_eV": -0.99, "atoms_around_the_adatom_A": "V 0.00 0.00 0.00; H 0.00 -1.69 -0.86; H -1.47 0.85 -0.86; H 1.47 0.85 -0.86; Ru -1.39 -0.80 -1.89; Ru 1.39 -0.80 -1.89; Ru 0.00 1.60 -1.89; H 2.70 -1.56 -0.88; H -2.70 -1.56 -0.88; H 0.00 3.12 -0.88; Ru 0.00 -3.15 -1.97; Ru -2.73 1.58 -1.97; Ru 2.73 1.58 -1.97; Ru 0.00 0.00 -4.07"}, "rearranged structure": {"energy_over_the_lowest_site_eV": -0.02, "nearest_neighbours_A": "1 H at 1.90, 1 H at 1.95, 1 H at 2.10, 1 Ru at 2.14, 1 Ru at 2.24, 1 Ru at 2.53", "height_over_the_clean_slab's_outermost_atom_A": 0.59, "most_displaced_atom_of_the_slab": "H, by 1.15 Å, with its neighbours 1 Ru at 1.71, 1 V at 1.95 Å", "adatom's_Bader_charge_e": 1.11, "adatom's_Hirshfeld_moment_muB": 0.0, "change_in_the_work_function_eV": -0.7, "atoms_around_the_adatom_A": "V 0.00 0.00 0.00; H 1.85 -0.45 0.13; H -1.73 0.88 0.12; H 0.42 -1.99 -0.54; Ru 0.41 1.32 -1.63; Ru -1.02 -1.19 -1.60; Ru 1.77 -1.10 -1.45; H 0.42 2.80 -0.54; Ru -2.26 1.19 -1.48; H -2.33 -1.92 -0.54; H -2.33 2.76 -0.58; H 3.12 -1.94 -0.56; H -3.65 0.46 -0.58; Ru 3.12 1.22 -1.65; Ru 0.40 -0.35 -3.74; Ru 0.40 -3.50 -1.63; Ru -0.96 3.58 -1.62; Ru -3.67 -1.14 -1.62; H 3.10 2.77 -0.58"}}, "clean_surface": {"work_function_eV": {"r²SCAN+rVV10": 5.06, "rev-vdW-DF2": 5.17, "RPBE": 4.83}, "top_layer's_d_band_centre_from_the_Fermi_level_eV": {"r²SCAN+rVV10": {"Ru": -1.83}}}, "free_atom": {"moment_muB": {"r²SCAN+rVV10": 5.0, "rev-vdW-DF2": 5.0, "RPBE": 5.0}, "has_fractional_occupations_in": ["rev-vdW-DF2"], "note": "Each is that method's lowest state, while the real atom has 3 unpaired electrons (by ASE's table)."}, "run_times": ["r²SCAN+rVV10 relaxation of a clean slab (80 atoms): 441 s on 16 vCPUs (AMD EPYC).", "search for sites and paths on the learned potential PET-OMat-S v1.0.0 (81 atoms): 111 s on 8 vCPUs (Intel Xeon).", "r²SCAN+rVV10 single points that steer the search in the DFT code, 5 runs (81 atoms): 14 to 23 s each on one H100.", "search for sites and paths on the learned potential PET-OMat-S v1.0.0, corrected to the DFT points so far, 3 runs (81 atoms): 132 to 221 s each on 8 vCPUs (AMD EPYC, Intel Xeon).", "r²SCAN+rVV10 points that settle a minimum, and its search for lower states, in the DFT code, 3 runs (81 atoms): 57 to 86 s each on one H100.", "r²SCAN+rVV10 points that settle a saddle, and its search for lower states, in the DFT code (81 atoms): 81 s on one H100.", "search for sites between the caps, on the learned potential PET-OMat-S v1.0.0 (81 atoms): 48 s on 16 vCPUs (AMD EPYC).", "search for sites between the caps, on the learned potential PET-MAD-S v1.6.0 (81 atoms): 60 s on 16 vCPUs (AMD EPYC).", "r²SCAN+rVV10 single point of a clean slab, with the search for lower states, in the DFT code (80 atoms): 426 s on 16 vCPUs (AMD EPYC).", "r²SCAN+rVV10 states of a free atom in the DFT code (1 atoms): 96 s on 8 vCPUs (AMD EPYC).", "r²SCAN+rVV10 single points for the adatom's vibrations in the DFT code, 2 runs (81 atoms): 35 to 50 s each on one H100.", "rev-vdW-DF2 relaxation of a clean slab, 2 runs (80 atoms): 35 to 281 s each on 16 vCPUs (AMD EPYC).", "rev-vdW-DF2 single point of a clean slab, with the search for lower states, in the DFT code (80 atoms): 289 s on 16 vCPUs (AMD EPYC).", "rev-vdW-DF2 states of a free atom in the DFT code (1 atoms): 82 s on 8 vCPUs (AMD EPYC).", "rev-vdW-DF2 points that settle a minimum, and its search for lower states, in the DFT code (81 atoms): 55 s on one H100.", "rev-vdW-DF2 points that settle a saddle, and its search for lower states, in the DFT code (81 atoms): 86 s on one H100.", "RPBE relaxation of a clean slab, 2 runs (80 atoms): 30 to 266 s each on 16 vCPUs (AMD EPYC).", "RPBE single point of a clean slab, with the search for lower states, in the DFT code (80 atoms): 233 s on 16 vCPUs (AMD EPYC).", "RPBE states of a free atom in the DFT code (1 atoms): 34 s on 8 vCPUs (AMD EPYC).", "RPBE points that settle a minimum, and its search for lower states, in the DFT code (81 atoms): 36 s on one H100.", "RPBE points that settle a saddle, and its search for lower states, in the DFT code (81 atoms): 72 s on one H100."]}